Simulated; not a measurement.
{"material": "Cu(001) on Nb₂O₅(100) (B-type pentoxide structure)", "family": "metal films on oxides and halides", "design": {"metal": "Cu(001)", "substrate": "Nb2O5(100)"}, "interface": "Cu(001) on Nb₂O₅(100) (B-type pentoxide structure)", "metal_structure": "fcc", "model": "A clean film on a clean face, at 0 K. It is strained to a common cell with at least six of its atoms to a layer, and never to a smaller one or a multiple of that, even where the two lattices match, so it usually meets the face at many different sites. The work of adhesion is the work to part them, or twice the metal's surface energy if that is less. The contact angle follows from it by the Young–Dupré equation.", "method": "r²SCAN+rVV10 with PAW at 450 eV, in the DFT code. The learned potential PET-MAD searched for the face's reconstruction and the film's placing, and DFT relaxed the lowest that it found, with the ceramic's lower half held and the film's outer layers rigid. There is no dipole correction. Each material's crystal and surface energy, and an insulator's band edges, were calculated once beforehand, and aren't among this design's timed runs.", "check_against_measurements": {"summary": "The work of adhesion was compared with published wetting, mostly read at second hand (Harding 1970, Ogino 1973, Li 1992, Gladkikh 2015, and others). Nearly all is of liquid drops, whose works were divided by 0.78, the median ratio of the liquids' measured tensions to the calculated surface energies. On 46 pairs, changes were 0.73 J/m² off, against 0.84 for predicting none, but changes of substrate alone were no better than predicting none, and Fe, Co and Ni on silica came out about 1 J/m² too low. So the least change is supported only for a change of metal. A single contact angle, fitted to all pairs, does better, at 0.60. Pairs that reacted in the laboratory were left out, though some are allowed here, such as Ti on MgO. The angle was not scored, and the height and the barrier are unchecked. Three pairs that were found later, on Y₂O₃ and BaTiO₃, were missed by 0.4 to 0.6 J/m², and leave those figures nearly as they are. Only 16 of the listed crystals were compared, so the rest are unchecked, as are films of Sb, Bi and compounds.", "properties": {"work of adhesion": {"bar": "missed, with an error in a change of 0.73 J/m² where at most 0.45 was allowed, and 73% of signs right where 80% were needed", "least_change_taken_as_resolved": "0.8 J/m²"}}, "failed": {"a work of adhesion's change between two substrates": "an error in a change of 0.68 J/m², against a bar of 0.45 and 0.60 for predicting no change"}}, "warnings": ["A barrier below about 1 eV may be no barrier at all, since r²SCAN's Fermi level stops near its own conduction edge, which lies up to 0.8 eV below HSE06's.", "There is no Hubbard U, and no spin unless the metal is a magnet, so electrons that pass to the oxide's cations are poorly described."], "work_of_adhesion_J_per_m2": 1.06, "work_to_part_J_per_m2": 1.06, "work_to_part_before_sides_relax_J_per_m2": 1.27, "work_to_part_by_PET_MAD_J_per_m2": 0.9, "given_back_as_sides_relax_J_per_m2": {"film": 0.05, "ceramic": 0.17}, "contact_angle_degrees": 119, "metal_surface_energy_J_per_m2": 2.02, "ceramic_surface_energy_mean_of_both_faces_J_per_m2": 1.17, "first_layer_above_highest_ceramic_atom_angstrom": 1.73, "first_layer_to_nearest_ceramic_atom": {"Cu–O": {"least_angstrom": 1.98, "mean_angstrom": 2.43, "film_atoms": 13, "film_atoms_near_the_least": 7, "near_means_within_angstrom": 0.35}, "Cu–Nb": {"least_angstrom": 2.92, "mean_angstrom": 3.16, "film_atoms": 13, "film_atoms_near_the_least": 9, "near_means_within_angstrom": 0.35}}, "in_the_top_angstrom_of_a_cell_of_the_bare_face": "4 O and 2 Nb", "area_angstrom2": 81.0, "film_principal_strains": [0.0307, -0.0461], "angle_as_laid_between_film_shortest_in_plane_bond_and_face_shortest_repeat_degrees": 29.7, "k_mesh": [5, 2, 1], "electron_barrier_with_HSE06_edges_eV": 0.37, "ceramic_HSE06_gap_on_its_mesh_eV": 4.18, "barrier_range_over_the_middle_atoms_eV": 0.13, "barrier_definition": "The bulk's HSE06 conduction edge, lined up on the electrostatic potential at the slab's middle atoms, less the slab's r²SCAN+rVV10 Fermi level. The range is the span of those atoms' line-ups. That span is between single sites of a thin, relaxed slab, and isn't the mean's error. In 173 test designs the innermost atoms alone moved the mean by at most about 0.25 eV.", "bulk_HSE06_and_r2SCAN_edges_seconds_on_16_CPUs": 34, "crystals": ["Nb₂O₅ is indexed in C2/c, with a = 12.775 Å, b = 4.868 Å, c = 5.549 Å, β = 105.1°, as DFT relaxed it. It started from the Crystallography Open Database's entry 1528678, which PET-MAD relaxed first."], "structure_relaxed_by_PET_MAD": {"cell_angstrom": [[0.0, 5.549, 0.0], [-14.604, 0.0, 0.0], [0.0, 0.0, 29.804]], "elements": ["O", "O", "O", "O", "O", "O", "Nb", "Nb", "Nb", "Nb", "Nb", "Nb", "O", "O", "O", "O", "O", "O", "O", "O", "O", "O", "O", "O", "O", "O", "O", "O", "O", "O", "Nb", "Nb", "Nb", "Nb", "Nb", "Nb", "O", "O", "O", "O", "O", "O", "O", "O", "O", "O", "O", "O", "Nb", "Nb", "Nb", "Nb", "Nb", "Nb", "O", "O", "O", "O", "O", "O", "O", "O", "O", "O", "O", "O", "O", "O", "O", "O", "O", "O", "Nb", "Nb", "Nb", "Nb", "Nb", "Nb", "O", "O", "O", "O", "O", "O", "Cu", "Cu", "Cu", "Cu", "Cu", "Cu", "Cu", "Cu", "Cu", "Cu", "Cu", "Cu", "Cu", "Cu", "Cu", "Cu", "Cu", "Cu", "Cu", "Cu", "Cu", "Cu", "Cu", "Cu", "Cu", "Cu", "Cu", "Cu", "Cu", "Cu", "Cu", "Cu", "Cu", "Cu", "Cu", "Cu", "Cu", "Cu", "Cu", "Cu", "Cu", "Cu", "Cu", "Cu", "Cu", "Cu", "Cu", "Cu", "Cu", "Cu", "Cu", "Cu"], "positions_angstrom": [[-5.029, 3.456, 5.5], [-0.161, 3.456, 5.5], [-9.897, 3.456, 5.5], [-9.573, 0.683, 5.501], [-4.705, 0.683, 5.501], [-14.441, 0.683, 5.501], [-8.656, 4.612, 6.29], [-3.788, 4.612, 6.29], [-13.524, 4.612, 6.29], [-5.95, 1.837, 6.291], [-1.082, 1.837, 6.291], [-10.818, 1.837, 6.291], [-7.414, 3.198, 6.31], [-2.546, 3.198, 6.31], [-12.282, 3.198, 6.31], [-7.188, 0.423, 6.31], [-2.32, 0.423, 6.31], [-12.056, 0.423, 6.31], [-5.371, 1.952, 8.089], [-0.503, 1.952, 8.089], [-10.239, 1.952, 8.089], [-9.233, 4.726, 8.088], [-4.365, 4.726, 8.088], [-14.102, 4.726, 8.088], [-7.579, 1.088, 9.42], [-2.711, 1.088, 9.42], [-12.448, 1.088, 9.42], [-7.025, 3.862, 9.42], [-2.157, 3.862, 9.42], [-11.893, 3.862, 9.42], [-6.05, 2.398, 9.815], [-1.182, 2.398, 9.815], [-10.918, 2.398, 9.815], [-8.554, 5.172, 9.814], [-3.686, 5.172, 9.814], [-13.422, 5.172, 9.814], [-5.218, 0.518, 10.628], [-0.35, 0.518, 10.628], [-10.087, 0.518, 10.628], [-9.386, 3.292, 10.628], [-4.518, 3.292, 10.628], [-14.254, 3.292, 10.628], [-6.957, 2.23, 11.752], [-2.091, 2.234, 11.748], [-11.827, 2.226, 11.751], [-7.646, 5.007, 11.754], [-2.78, 5.009, 11.748], [-12.517, 5.005, 11.75], [-6.103, 0.341, 12.5], [-1.23, 0.336, 12.487], [-10.969, 0.336, 12.5], [-8.506, 3.113, 12.501], [-3.64, 3.114, 12.492], [-13.373, 3.111, 12.493], [-5.149, 4.433, 12.95], [-0.281, 4.429, 12.953], [-10.007, 4.431, 12.947], [-9.466, 1.659, 12.948], [-4.589, 1.66, 12.957], [-14.326, 1.657, 12.952], [-7.811, 3.527, 14.322], [-2.951, 3.594, 14.306], [-12.662, 3.535, 14.3], [-6.795, 0.78, 14.319], [-1.93, 0.823, 14.286], [-11.664, 0.743, 14.318], [-9.686, 5.012, 16.002], [-4.672, 5.301, 16.039], [-14.416, 5.267, 15.846], [-5.091, 2.536, 15.914], [-0.173, 2.494, 16.108], [-9.765, 2.234, 15.969], [-8.409, 3.625, 16.058], [-3.564, 3.681, 16.031], [-13.297, 3.692, 16.021], [-6.156, 0.921, 16.039], [-1.299, 0.897, 16.009], [-11.055, 0.853, 16.051], [-7.402, 2.12, 17.089], [-2.661, 2.133, 16.854], [-12.264, 2.153, 16.873], [-7.159, 4.912, 16.861], [-2.202, 4.923, 16.885], [-12.11, 4.911, 17.017], [-5.073, 6.143, 19.003], [-4.034, 4.022, 19.035], [-2.869, 7.474, 18.826], [-8.534, 7.044, 18.781], [-7.344, 4.885, 18.844], [-6.19, 8.258, 18.814], [-10.685, 5.736, 18.981], [-9.612, 9.172, 18.995], [-14.168, 6.571, 18.945], [-12.939, 4.508, 18.876], [-11.858, 7.849, 18.838], [-16.381, 5.263, 18.83], [-15.145, 8.736, 18.906], [-4.55, 7.86, 20.693], [-3.374, 5.75, 20.711], [-2.279, 3.593, 20.697], [-7.903, 8.721, 20.681], [-6.81, 6.596, 20.678], [-5.727, 4.433, 20.704], [-10.163, 7.442, 20.67], [-8.984, 5.336, 20.68], [-13.512, 8.314, 20.674], [-12.413, 6.177, 20.708], [-11.312, 4.015, 20.717], [-15.809, 7.004, 20.666], [-14.663, 4.879, 20.666], [-5.105, 6.164, 22.524], [-3.982, 4.03, 22.524], [-2.859, 7.445, 22.524], [-8.476, 7.018, 22.524], [-7.352, 4.884, 22.524], [-6.229, 8.298, 22.524], [-10.722, 5.738, 22.524], [-9.599, 9.152, 22.524], [-14.093, 6.591, 22.524], [-12.969, 4.457, 22.524], [-11.846, 7.872, 22.524], [-16.34, 5.311, 22.524], [-15.216, 8.725, 22.524], [-4.544, 7.872, 24.304], [-3.42, 5.738, 24.304], [-2.297, 3.604, 24.304], [-7.914, 8.725, 24.304], [-6.79, 6.591, 24.304], [-5.667, 4.457, 24.304], [-10.161, 7.445, 24.304], [-9.037, 5.311, 24.304], [-13.531, 8.298, 24.304], [-12.408, 6.164, 24.304], [-11.284, 4.03, 24.304], [-15.778, 7.018, 24.304], [-14.654, 4.884, 24.304]]}, "structure_relaxed_by_DFT": {"cell_angstrom": [[0.0, 5.549, 0.0], [-14.604, 0.0, 0.0], [0.0, 0.0, 29.804]], "elements": ["O", "O", "O", "O", "O", "O", "Nb", "Nb", "Nb", "Nb", "Nb", "Nb", "O", "O", "O", "O", "O", "O", "O", "O", "O", "O", "O", "O", "O", "O", "O", "O", "O", "O", "Nb", "Nb", "Nb", "Nb", "Nb", "Nb", "O", "O", "O", "O", "O", "O", "O", "O", "O", "O", "O", "O", "Nb", "Nb", "Nb", "Nb", "Nb", "Nb", "O", "O", "O", "O", "O", "O", "O", "O", "O", "O", "O", "O", "O", "O", "O", "O", "O", "O", "Nb", "Nb", "Nb", "Nb", "Nb", "Nb", "O", "O", "O", "O", "O", "O", "Cu", "Cu", "Cu", "Cu", "Cu", "Cu", "Cu", "Cu", "Cu", "Cu", "Cu", "Cu", "Cu", "Cu", "Cu", "Cu", "Cu", "Cu", "Cu", "Cu", "Cu", "Cu", "Cu", "Cu", "Cu", "Cu", "Cu", "Cu", "Cu", "Cu", "Cu", "Cu", "Cu", "Cu", "Cu", "Cu", "Cu", "Cu", "Cu", "Cu", "Cu", "Cu", "Cu", "Cu", "Cu", "Cu", "Cu", "Cu", "Cu", "Cu", "Cu", "Cu"], "positions_angstrom": [[-5.029, 3.456, 5.5], [-0.161, 3.456, 5.5], [-9.897, 3.456, 5.5], [-9.573, 0.683, 5.501], [-4.705, 0.683, 5.501], [-14.441, 0.683, 5.501], [-8.656, 4.612, 6.29], [-3.788, 4.612, 6.29], [-13.524, 4.612, 6.29], [-5.95, 1.837, 6.291], [-1.082, 1.837, 6.291], [-10.818, 1.837, 6.291], [-7.414, 3.198, 6.31], [-2.546, 3.198, 6.31], [-12.282, 3.198, 6.31], [-7.188, 0.423, 6.31], [-2.32, 0.423, 6.31], [-12.056, 0.423, 6.31], [-5.371, 1.952, 8.089], [-0.503, 1.952, 8.089], [-10.239, 1.952, 8.089], [-9.233, 4.726, 8.088], [-4.365, 4.726, 8.088], [-14.102, 4.726, 8.088], [-7.579, 1.088, 9.42], [-2.711, 1.088, 9.42], [-12.448, 1.088, 9.42], [-7.025, 3.862, 9.42], [-2.157, 3.862, 9.42], [-11.893, 3.862, 9.42], [-6.05, 2.398, 9.815], [-1.182, 2.398, 9.815], [-10.918, 2.398, 9.815], [-8.554, 5.172, 9.814], [-3.686, 5.172, 9.814], [-13.422, 5.172, 9.814], [-5.218, 0.518, 10.628], [-0.35, 0.518, 10.628], [-10.087, 0.518, 10.628], [-9.386, 3.292, 10.628], [-4.518, 3.292, 10.628], [-14.254, 3.292, 10.628], [-6.958, 2.237, 11.722], [-2.091, 2.247, 11.72], [-11.822, 2.232, 11.724], [-7.649, 5.011, 11.724], [-2.78, 5.021, 11.72], [-12.517, 5.005, 11.721], [-6.118, 0.371, 12.519], [-1.244, 0.367, 12.521], [-10.984, 0.367, 12.529], [-8.492, 3.143, 12.531], [-3.623, 3.144, 12.519], [-13.354, 3.142, 12.52], [-5.14, 4.457, 12.932], [-0.271, 4.452, 12.944], [-9.99, 4.455, 12.936], [-9.483, 1.682, 12.94], [-4.602, 1.683, 12.946], [-14.335, 1.677, 12.926], [-7.779, 3.515, 14.295], [-2.935, 3.644, 14.268], [-12.657, 3.503, 14.286], [-6.833, 0.77, 14.282], [-1.929, 0.875, 14.266], [-11.703, 0.701, 14.292], [-9.772, 4.896, 15.964], [-4.686, 5.358, 16.071], [-14.421, 5.3, 15.725], [-5.13, 2.597, 15.785], [-0.166, 2.522, 16.258], [-9.658, 2.117, 15.882], [-8.413, 3.658, 16.056], [-3.612, 3.721, 16.013], [-13.328, 3.761, 16.021], [-6.166, 0.979, 16.016], [-1.298, 0.936, 16.031], [-11.039, 0.899, 16.041], [-7.356, 2.158, 17.094], [-2.714, 2.16, 16.766], [-12.199, 2.204, 16.8], [-7.203, 4.968, 16.798], [-2.19, 4.945, 16.814], [-12.157, 4.946, 17.002], [-5.052, 6.13, 18.912], [-4.026, 4.013, 18.963], [-2.857, 7.487, 18.738], [-8.546, 7.044, 18.721], [-7.342, 4.883, 18.77], [-6.159, 8.254, 18.753], [-10.669, 5.727, 18.898], [-9.61, 9.168, 18.92], [-14.167, 6.554, 18.855], [-12.938, 4.499, 18.823], [-11.838, 7.837, 18.761], [-16.372, 5.257, 18.749], [-15.127, 8.726, 18.789], [-4.543, 7.847, 20.606], [-3.367, 5.74, 20.618], [-2.263, 3.588, 20.6], [-7.89, 8.714, 20.588], [-6.803, 6.588, 20.58], [-5.721, 4.43, 20.616], [-10.159, 7.436, 20.588], [-8.979, 5.325, 20.597], [-13.506, 8.3, 20.575], [-12.407, 6.172, 20.617], [-11.304, 4.015, 20.633], [-15.805, 7.001, 20.567], [-14.662, 4.865, 20.577], [-5.1, 6.156, 22.421], [-3.976, 4.021, 22.421], [-2.853, 7.436, 22.421], [-8.47, 7.009, 22.421], [-7.346, 4.875, 22.421], [-6.223, 8.29, 22.421], [-10.717, 5.729, 22.421], [-9.593, 9.143, 22.421], [-14.087, 6.582, 22.421], [-12.964, 4.448, 22.421], [-11.84, 7.863, 22.421], [-16.334, 5.302, 22.421], [-15.21, 8.716, 22.421], [-4.538, 7.863, 24.201], [-3.414, 5.729, 24.201], [-2.291, 3.595, 24.201], [-7.908, 8.716, 24.201], [-6.785, 6.582, 24.201], [-5.661, 4.448, 24.201], [-10.155, 7.436, 24.201], [-9.032, 5.302, 24.201], [-13.525, 8.29, 24.201], [-12.402, 6.156, 24.201], [-11.278, 4.021, 24.201], [-15.772, 7.009, 24.201], [-14.649, 4.875, 24.201]]}, "run_times": ["search of a film's placings with PET-MAD (136 atoms): 124 s on 16 vCPUs (AMD EPYC).", "r²SCAN+rVV10 relaxation of a slab, 5 runs (52 to 136 atoms): 42 to 585 s each on 16 vCPUs (AMD EPYC, Intel Xeon).", "r²SCAN+rVV10 levels of a slab (136 atoms): 138 s on 16 vCPUs (Intel Xeon)."]}